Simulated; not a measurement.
{"formula": "NbTe2", "space_group": "C2/m", "property": "core-level shift in X-ray photoemission", "of": {"line": "Te 3d", "reference": "NiTe₂, in space group 164"}, "method": {"name": "r²SCAN without spin–orbit coupling, with a core electron lifted to the Fermi level on one atom in a supercell of 45 atoms, and the valence electrons relaxed (ΔSCF). Our own script subtracts the reference crystal's result", "program": "VASP 6.6.1", "known_error": "In our tests on 43 lines of metals it missed the measured shifts by 0.3 eV on average, and Pd's and Pt's in intermetallics were about 0.6 too high."}, "notes": ["The sites of Te are numbered as the structure lists them, and a value without a site is the mean over its atoms.", "A positive shift is a higher binding energy than the reference's. The initial-state part is from the level's depth in the ground state, and the screening part is positive where the hole is screened less well than in the reference. Satellites, vibrations and surfaces are left out.", "The level's depth is from the crystal's own cell, and the screening part from two runs of the supercell with the same settings, with the hole and without. There the hole's atom is a species of its own, and the others may have softer PAW files.", "The reference was calculated at its measured structure."], "structure": {"cell": {"a": 14.747, "b": 3.677, "c": 9.447, "beta": 110.58}, "sites": [["Nb", "2a", 0, 0, 0], ["Nb", "4i", 0.362, 0, 0.7107], ["Te", "4i", 0.0041, 0, 0.3067], ["Te", "4i", 0.2956, 0, 0.381], ["Te", "4i", 0.3516, 0, 0.9874]], "relaxed_in": "r²SCAN+rVV10", "starting_structure": "a measured one from the Crystallography Open Database"}, "values": {"binding_energy_from_the_fermi_level_eV": 572.24, "binding_energy_shift_eV": -0.38, "initial_state_part_eV": -0.75, "screening_part_eV": 0.37, "binding_energy_from_the_fermi_level_by_site_eV": {"Te1": 572.3, "Te2": 572.11, "Te3": 572.3}, "binding_energy_shift_by_site_eV": {"Te1": -0.32, "Te2": -0.51, "Te3": -0.32}, "initial_state_part_by_site_eV": {"Te1": -0.75, "Te2": -0.76, "Te3": -0.73}, "screening_part_by_site_eV": {"Te1": 0.43, "Te2": 0.25, "Te3": 0.42}, "counted_from": "the Fermi level", "reference_counted_from": "the Fermi level"}, "ground_state": {"method": "r²SCAN+rVV10", "program": "our DFT code", "energy_above_hull_meV_per_atom": 0, "magnetic_order": "none"}, "run_times": {"this_property": ["VASP, r²SCAN ground state with its core levels, 2 runs: 87 s (3 atoms, 3,757 k-points) and 2.2 min (9 atoms, 441 k-points) on 16 vCPUs.", "VASP, r²SCAN ΔSCF core-level binding energy from a ground state and a core-hole run, 4 runs: from 7.6 min to 13 min (both of those: 45 atoms, 24 k-points) on 16 vCPUs, summing to 43 min.", "Together these used 13 vCPU-hours.", "Its runs, timed or not, include those on its reference."]}}